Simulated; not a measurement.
{"formula": "AlF3", "space_group": "Cmcm", "property": "surface energy and band edges", "of": {"face": "(1 1 0)", "termination": "half a plane of Al2F2, with 4 F at 1.29 Å beneath it as cut"}, "method": {"name": "r²SCAN on a slab, with HSE06 for the band edges that are marked so", "program": "dft", "known_error": "In our tests on ten faces, ionisation energies were on average 0.4 eV off in HSE06 and 0.8 in r²SCAN, and up to 1.1 and 1.7 too low (MgO), and seven faces' affinities 0.3 and 0.4 eV off on average, and up to 0.9 and 1.2; the surface energy is untested."}, "notes": ["The band edges are the crystal's own, and leave out the face's states in the gap.", "The cut leaves half of one plane on each side, and a face that ends in a whole plane can have very different values.", "The cut breaks 12.3 Al–F (1.80 Å) bonds per nm², for the two new faces together.", "The slab is bare and stoichiometric. A learned potential (PET-OMat) chose its cut and starting positions, from which r²SCAN relaxed it, with its middle held. A reconstruction may have been missed.", "The remaining notes are on the crystal's structure and ground state.", "A real form can lie above another if it is made at high pressure or temperature. DFT can also misrank two forms, as r²SCAN puts rutile above anatase, and hcp Co above bcc.", "The gap of a halide in r²SCAN is typically 25 to 35% too narrow, by our tests."], "caution": "Some of these results are doubtful; see the notes after them.", "values": {"surface_energy_J_per_m2": 0.64, "ionisation_energy_eV": 11.73, "electron_affinity_eV": 2.82, "ionisation_energy_hse06_eV": 12.91, "electron_affinity_hse06_eV": 2.65, "gap_at_face_eV": 7.75, "filled_surface_states_above_valence_top_eV": 1.17, "tensile_surface_stress_averaged_over_directions_N_per_m": 0.6, "outer_atoms_move_out_from_slab_middle_A": {"Al": -0.77, "F": 0.83}}, "structure": {"cell": {"a": 6.927, "b": 11.936, "c": 7.083}, "sites": [["Al", "4a", 0, 0, 0], ["Al", "8d", 0.25, 0.25, 0], ["F", "4c", 0, 0.0274, 0.25], ["F", "8f", 0, 0.2861, 0.0355], ["F", "8g", 0.2223, 0.7269, 0.25], ["F", "16h", 0.1841, 0.1051, 0.5313]], "relaxed_in": "r²SCAN", "starting_structure": "a measured one from the Crystallography Open Database", "slab": {"atoms": 72, "thickness_A": 18.0, "surface_cell": {"a": 6.9, "b": 7.08, "gamma": 90.0}}}, "ground_state": {"method": "r²SCAN", "program": "dft", "energy_above_hull_meV_per_atom": 8, "magnetic_order": "none"}, "notes_on_the_results": {"notes": ["Relaxing forms new Al–F bonds of 1.83 Å in place of severed ones.", "It moves Al atoms by up to 1.9 Å, so the values are of a face that has rearranged, and may no longer end as it was cut.", "The surface energy isn't converged with thickness: a thinner slab gives 0.69 J/m².", "The gap is wider than any in our tests, so the band edges may be off by more than in those.", "The surface stress isn't converged with thickness: a thinner slab gives 1.0 N/m.", "The remaining notes are on the crystal's structure and ground state.", "The crystal lies 8 meV per atom above another structure of this formula, a measured one (COD 1000467) in space group R-3c."]}, "run_times": {"this_property": ["The learned potential PET-OMat, first guess at the structure, which DFT may not use (24 atoms): 13 s on 4 vCPUs (Intel Xeon).", "The learned potential PET-OMat, screening and relaxations of candidate slabs, 3 runs (at most 128 atoms): from 3.0 min (1 face) to 14 min (12 faces) on 16 vCPUs, summing to 21 min.", "r²SCAN relaxation in a fixed cell, 6 runs (cell with vacuum): from 24 s (48 atoms, 9 k-points, 7 steps) to 1.9 min (144 atoms, 6 k-points, 6 steps) on 16 vCPUs (AMD EPYC), summing to 4.7 min.", "r²SCAN single point, 7 runs: from 8 s (48 atoms, 24 k-points) to 57 s (144 atoms, 6 k-points, cell with vacuum) on 16 vCPUs (AMD EPYC), summing to 3.0 min.", "r²SCAN single point, 5 runs: from 12 s (24 atoms, 45 k-points) to 42 s (48 atoms, 9 k-points, cell with vacuum) on 4 vCPUs (AMD EPYC), summing to 1.8 min.", "r²SCAN single point with band energies, 3 runs (cell with vacuum): from 42 s (72 atoms, 9 k-points, bands at 16 k-points) to 3.3 min (144 atoms, 6 k-points, bands at 17 k-points) on 16 vCPUs (AMD EPYC), summing to 4.8 min.", "r²SCAN single point with band energies (24 atoms, 3×3×3 k-mesh, bands at 1 k-point): 8 s on 4 vCPUs (AMD EPYC).", "HSE06 single point with band energies (24 atoms, 3×3×3 k-mesh, bands at 1 k-point): 23 s on 16 vCPUs (AMD EPYC).", "HSE06 single point, 3 runs (4 k-points, cell with vacuum): from 5.3 min (48 atoms) to 60 min (96 atoms) on 16 vCPUs (AMD EPYC), summing to 72 min.", "Together these used 28 vCPU-hours.", "These runs were for 3 cuts of its faces together."]}}